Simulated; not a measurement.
{"material": "Fm-3m ThGe(100) on Pmmn Cu₃Al(021)", "family": "joints between two conductors", "design": {"substrate": "Cu3Al", "film": "ThGe", "fit": 1}, "method": "One abrupt interface between two stoichiometric slabs in vacuum, at 0 K, with the film strained to the substrate. Each crystal was relaxed beforehand in r²SCAN+rVV10 in VASP. The learned potential PET-MAD ranked its faces and endings, and with D3 chose the arrangement, and but for a ferromagnet set the film's thinning and inner displacements and each slab's far face, which DFT holds as they are. r²SCAN+rVV10 in our DFT code (PAW, 480 eV, dipole correction) relaxed up to 6 Å on each side of the interface, and the same atoms of each slab alone, for up to three pairs of endings. The values are those of the pair with the highest work of separation less what its two cuts cost in the potential.", "check_against_measurements": {"summary": "The works were compared with published values for 30 pairs. The 6 pairs of solid elements, whose values rest on estimated surface energies, were 0.27 J/m² off (root mean square), but the 24 of a metal on a carbide, nitride or boride, mostly measured as liquid drops and then raised by 28% (the median by which the solid metals' calculated surface energies exceed their liquids' measured surface tensions), were 1.3 J/m² too high on average, and their differences hardly beat predicting none (1.15 against 1.26 J/m²). The work functions of 41 faces, nearly all of elements, were 0.31 eV off, and 0.11 eV too low on average. Works between other compounds, and the distance, are unchecked. About a fifth of the library was added after this comparison: most of its magnets, ordered alloys and semimetals, every crystal of over 24 atoms, and those with Pr, Nd or a noble gas.", "properties": {"work of separation": {"bar": "missed, with an error in a change of 1.18 J/m², against a bar of 0.45 and 1.44 for predicting no change", "least_change_taken_as_resolved": "1.45 J/m²"}, "contact potential": {"bar": "missed, with an error in a change of 0.41 eV, against a bar of 0.30 and 0.82 for predicting no change", "least_change_taken_as_resolved": "0.45 eV"}}}, "warnings": ["Nothing tests whether the two crystals would react, or whether this interface could be grown. Other faces, endings or oxygen contents can give very different values."], "substrate": {"formula": "Cu3Al", "space_group": "Pmmn", "lattice_lengths_A": [4.175, 5.096, 4.498], "face": "(021)", "cells_in_the_ending": 1, "outer_planes_before_relaxing": "Cu₃Al, Cu₃Al at 0.7 Å, Cu₃Al at 2.2 Å, Cu₃Al at 2.9 Å", "bare_work_function_eV": 4.74}, "film": {"formula": "ThGe", "space_group": "Fm-3m", "lattice_lengths_A": [6.074, 6.074, 6.074], "face": "(100)", "cells_in_the_ending": 1, "outer_planes_before_relaxing": "ThGe, ThGe at 3.0 Å", "bare_work_function_eV": 3.77}, "fit": "5 cells of ThGe(100) on 2 of Cu₃Al(021), with [011] along [100], in 86.3 Å² and 136 atoms; the film is strained by −2.8% and −3.7% in the plane and +0.5% along its normal", "values": {"work_of_separation_J_per_m2": 2.42, "shortest_distance_across_A": 2.38, "contact_potential_eV": -0.97}, "standard_errors": {}, "definitions": {"work_of_separation_J_per_m2": "The energy to part the interface into two relaxed slabs, with the film still strained.", "shortest_distance_across_A": "The shortest distance between an atom of the substrate and one of the film.", "contact_potential_eV": "The film's work function less the substrate's, on the bare faces that join."}, "search": ["the learned potential PET-MAD, with D3's dispersion, relaxed 32 placings, and has a work of separation of 2.70 J/m² for this one", "Cu₃Al ends, before relaxing and in one cell of its face, in Cu₃Al, Cu₃Al at 0.7 Å, Cu₃Al at 2.2 Å, Cu₃Al at 2.9 Å", "ThGe ends, before relaxing and in one cell of its face, in ThGe, ThGe at 3.0 Å"], "other_endings": [], "bonding": "shortest distance across 2.38 Å (Ge–Cu, the film's atom first); contacts within 1.17 times their covalent radii and 0.7 Å of both atoms' shortest: Ge–Cu 6.9 per nm² at 2.38–2.84 Å, Ge–Al 2.3 per nm² at 2.53–2.62 Å, Th–Cu 12.7 per nm² at 3.01–3.64 Å, Th–Al 4.6 per nm² at 3.14–3.46 Å", "structure": {"cell_A": [[4.175, 0.0, 0.0], [0.0, 20.679, 0.0], [0.0, 0.0, 38.4]], "symbols": "Cu Cu Al Cu Cu Al Cu Cu Cu Cu Al Cu Cu Al Cu Cu Cu Cu Al Cu Cu Al Cu Cu Cu Cu Al Cu Cu Al Cu Cu Cu Cu Al Cu Cu Al Cu Cu Cu Cu Al Cu Cu Al Cu Cu Cu Cu Al Cu Cu Al Cu Cu Cu Cu Al Cu Cu Al Cu Cu Cu Cu Al Cu Cu Al Cu Cu Cu Cu Al Cu Cu Al Cu Cu Cu Cu Al Cu Cu Al Cu Cu Cu Cu Al Cu Cu Al Cu Cu Th Ge Th Ge Th Ge Th Ge Th Ge Th Ge Th Ge Th Ge Th Ge Th Ge Th Ge Th Ge Th Ge Th Ge Th Ge Th Ge Th Ge Th Ge Th Ge Th Ge", "substrate_atoms": 96, "positions_from_the_learned_potential_A": [[4.17, 3.38, 7.67], [4.17, 5.96, 7.68], [4.17, 8.54, 7.63], [4.17, 0.77, 7.71], [2.09, 9.83, 8.25], [2.08, 2.07, 8.16], [2.09, 4.67, 8.27], [2.09, 7.24, 8.25], [0.0, 9.83, 9.82], [4.17, 2.07, 9.83], [4.17, 4.67, 9.79], [4.17, 7.25, 9.83], [2.09, 5.96, 10.5], [2.09, 8.54, 10.49], [2.09, 0.8, 10.48], [2.09, 3.35, 10.48], [0.0, 5.95, 11.99], [0.0, 8.54, 12.0], [4.18, 0.79, 11.99], [4.17, 3.37, 11.98], [2.09, 2.1, 12.68], [2.09, 4.68, 12.69], [2.09, 7.27, 12.69], [2.09, 9.84, 12.69], [0.0, 2.05, 14.18], [0.0, 4.62, 14.19], [0.0, 7.2, 14.19], [0.0, 9.79, 14.19], [2.09, 8.51, 14.91], [2.09, 0.76, 14.9], [2.09, 3.35, 14.9], [2.09, 5.94, 14.89], [0.0, 8.52, 16.4], [0.0, 0.76, 16.38], [0.0, 3.34, 16.41], [0.0, 5.95, 16.39], [2.09, 4.68, 17.05], [2.09, 7.24, 17.16], [2.09, 9.8, 17.09], [2.09, 2.04, 17.1], [4.17, 4.66, 18.57], [4.17, 7.26, 18.67], [4.17, 9.85, 18.68], [4.17, 2.05, 18.73], [2.08, 0.71, 19.27], [2.08, 3.42, 19.18], [2.09, 5.93, 19.3], [2.08, 8.54, 19.41], [4.17, 13.72, 7.67], [4.17, 16.3, 7.68], [4.17, 18.88, 7.63], [4.17, 11.11, 7.71], [2.09, 20.17, 8.25], [2.08, 12.41, 8.16], [2.09, 15.0, 8.27], [2.09, 17.58, 8.25], [0.0, 20.17, 9.82], [4.17, 12.41, 9.83], [4.17, 15.01, 9.79], [4.17, 17.59, 9.83], [2.09, 16.3, 10.5], [2.09, 18.88, 10.49], [2.09, 11.14, 10.48], [2.09, 13.69, 10.48], [0.0, 16.29, 11.99], [0.0, 18.88, 12.0], [4.18, 11.13, 11.99], [4.17, 13.71, 11.98], [2.09, 12.44, 12.68], [2.09, 15.02, 12.69], [2.09, 17.61, 12.69], [2.09, 20.18, 12.69], [0.0, 12.38, 14.18], [0.0, 14.96, 14.19], [0.0, 17.54, 14.19], [0.0, 20.13, 14.19], [2.09, 18.85, 14.89], [2.09, 11.08, 14.87], [2.09, 13.7, 14.87], [2.09, 16.28, 14.91], [0.0, 18.83, 16.37], [4.17, 11.07, 16.36], [4.17, 13.72, 16.37], [4.17, 16.28, 16.4], [2.09, 15.0, 17.09], [2.09, 17.56, 17.17], [2.09, 20.13, 17.07], [2.09, 12.38, 17.01], [0.0, 14.99, 18.67], [4.17, 17.54, 18.64], [4.17, 20.14, 18.53], [4.17, 12.4, 18.5], [2.09, 11.17, 19.2], [2.09, 13.64, 19.17], [2.08, 16.24, 19.39], [2.08, 18.86, 19.33], [2.09, 14.47, 30.56], [0.0, 16.54, 30.77], [4.17, 16.54, 27.59], [2.08, 14.48, 27.62], [2.08, 14.48, 24.59], [4.17, 16.54, 24.59], [4.17, 16.62, 21.64], [2.08, 14.56, 21.47], [2.09, 10.34, 30.56], [0.0, 12.4, 30.77], [4.17, 12.41, 27.59], [2.08, 10.34, 27.62], [2.08, 10.33, 24.58], [4.17, 12.41, 24.49], [4.17, 12.4, 21.49], [2.08, 10.26, 21.4], [2.09, 6.2, 30.56], [0.0, 8.27, 30.77], [4.17, 8.27, 27.59], [2.08, 6.2, 27.62], [2.08, 6.2, 24.62], [4.17, 8.28, 24.61], [4.17, 8.21, 21.71], [2.08, 6.21, 21.62], [2.09, 2.07, 30.56], [0.0, 4.13, 30.77], [4.17, 4.13, 27.59], [2.08, 2.07, 27.62], [2.08, 2.08, 24.58], [4.17, 4.13, 24.57], [4.17, 4.17, 21.63], [2.08, 2.06, 21.35], [2.09, 18.61, 30.56], [0.0, 20.68, 30.77], [4.17, 20.68, 27.59], [2.08, 18.61, 27.62], [2.08, 18.62, 24.62], [4.17, 0.03, 24.58], [4.17, 20.66, 21.65], [2.08, 18.62, 21.65]], "relaxed_positions_A": [[4.17, 3.38, 7.67], [4.17, 5.96, 7.68], [4.17, 8.54, 7.63], [4.17, 0.77, 7.71], [2.09, 9.83, 8.25], [2.08, 2.07, 8.16], [2.09, 4.67, 8.27], [2.09, 7.24, 8.25], [0.0, 9.83, 9.82], [4.17, 2.07, 9.83], [4.17, 4.67, 9.79], [4.17, 7.25, 9.83], [2.09, 5.96, 10.5], [2.09, 8.54, 10.49], [2.09, 0.8, 10.48], [2.09, 3.35, 10.48], [0.0, 5.95, 11.99], [0.0, 8.54, 12.0], [4.18, 0.79, 11.99], [4.17, 3.37, 11.98], [2.09, 2.1, 12.68], [2.09, 4.68, 12.69], [2.09, 7.27, 12.69], [2.09, 9.84, 12.69], [0.0, 2.05, 14.18], [0.0, 4.62, 14.19], [0.0, 7.2, 14.19], [0.0, 9.79, 14.19], [2.09, 8.51, 14.92], [2.09, 0.75, 14.92], [2.09, 3.37, 14.93], [2.09, 5.94, 14.92], [-0.0, 8.52, 16.4], [-0.0, 0.74, 16.41], [-0.0, 3.34, 16.44], [-0.0, 5.95, 16.41], [2.09, 4.69, 17.12], [2.09, 7.23, 17.21], [2.09, 9.82, 17.11], [2.09, 2.03, 17.13], [4.17, 4.7, 18.63], [4.17, 7.24, 18.66], [4.17, 9.83, 18.64], [4.17, 2.03, 18.69], [2.09, 0.73, 19.33], [2.09, 3.38, 19.24], [2.09, 5.96, 19.48], [2.09, 8.57, 19.38], [4.17, 13.72, 7.67], [4.17, 16.3, 7.68], [4.17, 18.88, 7.63], [4.17, 11.11, 7.71], [2.09, 20.17, 8.25], [2.08, 12.41, 8.16], [2.09, 15.0, 8.27], [2.09, 17.58, 8.25], [0.0, 20.17, 9.82], [4.17, 12.41, 9.83], [4.17, 15.01, 9.79], [4.17, 17.59, 9.83], [2.09, 16.3, 10.5], [2.09, 18.88, 10.49], [2.09, 11.14, 10.48], [2.09, 13.69, 10.48], [0.0, 16.29, 11.99], [0.0, 18.88, 12.0], [4.18, 11.13, 11.99], [4.17, 13.71, 11.98], [2.09, 12.44, 12.68], [2.09, 15.02, 12.69], [2.09, 17.61, 12.69], [2.09, 20.18, 12.69], [0.0, 12.38, 14.18], [0.0, 14.96, 14.19], [0.0, 17.54, 14.19], [0.0, 20.13, 14.19], [2.09, 18.85, 14.9], [2.09, 11.1, 14.88], [2.09, 13.7, 14.88], [2.09, 16.27, 14.94], [-0.0, 18.84, 16.38], [4.17, 11.07, 16.37], [4.17, 13.7, 16.37], [4.17, 16.27, 16.41], [2.09, 14.97, 17.1], [2.09, 17.57, 17.19], [2.09, 20.13, 17.15], [2.09, 12.37, 17.08], [-0.0, 14.96, 18.63], [4.17, 17.51, 18.64], [4.17, 20.08, 18.58], [4.17, 12.39, 18.54], [2.09, 11.14, 19.3], [2.09, 13.66, 19.26], [2.09, 16.21, 19.34], [2.09, 18.82, 19.49], [2.09, 14.44, 30.71], [0.01, 16.51, 30.92], [4.17, 16.51, 27.73], [2.08, 14.44, 27.76], [2.08, 14.44, 24.68], [4.17, 16.5, 24.7], [4.17, 16.6, 21.61], [2.09, 14.53, 21.63], [2.09, 10.31, 30.71], [0.01, 12.37, 30.92], [4.17, 12.37, 27.73], [2.08, 10.31, 27.76], [2.08, 10.3, 24.65], [4.17, 12.37, 24.64], [4.17, 12.37, 21.55], [2.09, 10.22, 21.54], [2.09, 6.17, 30.71], [0.01, 8.24, 30.92], [4.17, 8.24, 27.73], [2.08, 6.17, 27.76], [2.08, 6.16, 24.75], [4.17, 8.24, 24.71], [4.17, 8.13, 21.65], [2.09, 6.12, 21.85], [2.09, 2.03, 30.71], [0.01, 4.1, 30.92], [4.17, 4.1, 27.73], [2.08, 2.04, 27.76], [2.08, 2.04, 24.68], [4.17, 4.09, 24.71], [4.17, 4.12, 21.65], [2.09, 2.02, 21.48], [2.09, 18.58, 30.71], [0.01, 20.64, 30.92], [4.17, 20.65, 27.73], [2.08, 18.58, 27.76], [2.08, 18.58, 24.75], [4.17, -0.01, 24.72], [4.17, 20.62, 21.67], [2.09, 18.61, 21.86]], "largest_force_eV_per_A": 0.049}, "run_times": ["structure search with the learned potential PET-MAD and D3 (136 atoms): 160 s on 16 vCPUs (AMD EPYC).", "r²SCAN+rVV10 relaxation of a slab in our DFT code, 3 runs (40 to 136 atoms): 88 to 673 s each on 16 vCPUs (AMD EPYC, Intel Xeon).", "r²SCAN+rVV10 single point of a slab in our DFT code, 3 runs (40 to 136 atoms): 27 to 697 s each on 16 vCPUs (AMD EPYC, Intel Xeon)."]}